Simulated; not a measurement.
{"fragment": "Sc(N(CH3)2)2", "formula": "ScC4H12N2", "face": "ScSi(010)", "about": "Part of a network of reactions for the thermal atomic layer deposition of ScSi on itself. The slab was cut from the crystal at rev-vdW-DF2's lattice (a = 3.975, b = 9.870, c = 3.658 Å), and is 7.6 Å thick, with its lowest 50% of atoms held and Sc and Si outermost. In rev-vdW-DF2 it had the lowest surface energy of 26 endings of 9 low-index faces that aren't polar, each in its smallest cell, at chemical potentials midway between those of the film's equilibria with its two neighbouring solids. In rev-vdW-DF2's tests of this slab with Cl, CO and an adatom, a finer k-mesh than the energies' moved an energy of adsorption by up to 0.01 eV (0.6%), a wider cell (where the site was the same) by 0.007 eV (0.3%), and more held layers by 0.02 eV (1.1%), where the percentages are of those energies' mean size. Its low work function can bring the program's warning of density in the vacuum, but 7.5 Å more vacuum moved the energies of HN(CH₃)₂, CH₃ and Br by at most 0.001 eV (0.1% of their binding).", "method": "Plane-wave PAW DFT. rev-vdW-DF2 made the structures and vibrations, from starts that learned potentials proposed, and r²SCAN+rVV10, optB88-vdW and RPBE are single points on those structures. optB88-vdW is close kin to rev-vdW-DF2, so their agreement shows little, and RPBE has no dispersion, so it binds large fragments too weakly. A star marks what is adsorbed. Each fragment is alone in its cell on a clean face, where a film that grows is crowded and rough. Energies are electronic, with no zero-point energy unless they say so. The slab is Sc32Si32, with its lowest 32 atoms held, in a cell of 1.16 nm² by 25 Å, with a dipole correction. Its k-mesh is 2×2 shifted for structures and 3×3 for energies, which are extrapolated from a Gaussian smearing of 0.2 eV. Each energy had a search for lower electronic states. rev-vdW-DF2's also tested for a magnet, and the other methods have spin only where it found one. Free molecules and solids were relaxed in rev-vdW-DF2 too, in cells and meshes of their own, and each method has one cutoff for them and the slab. Atoms count as bonded within 1.22 times the sum of their covalent radii plus 0.1 Å, and hollows of different stacking aren't told apart. Wavenumbers are with the slab held still, so by the reduced mass the stretch of a bond to one of its atoms is too low, by up to about half where that atom is much the lighter.", "search": "The learned potential PET-MAD relaxed 112 starts, which were made by docking it at random sites. It then tried 96 changes to the lowest. Another learned potential relaxed 144 more starts. DFT relaxed 3 of the proposed structures.", "known_errors": ["Against 9 binding energies of H, O and small molecules on Ru, Rh and Ir, derived from measurements, the mean absolute error was 0.33 eV (29% of the mean size) in rev-vdW-DF2, 0.49 (43%) in r²SCAN+rVV10, 0.33 (29%) in optB88-vdW and 0.29 (25%) in RPBE. In rev-vdW-DF2, all of them were too strong. RPBE's error is mostly that of NH₃ and two alkanes, which it binds too weakly or not at all. In rev-vdW-DF2, 7 differences between them of over 0.2 eV (0.61 on average) were 25% off, and 100% had the right sign. So rev-vdW-DF2 missed our pass mark (0.2 eV and 25%, with differences under 50% off and 85% right in sign). Trends between faces are barely tested. No measured case had a halogen, a precursor or a large ligand, or was on Mo or a compound.", "In all 26 whole reactions that were checked against tabulated enthalpies (of metal halides, carbonyls and RuO₄), all four methods put the way from the gaseous precursor to the film too far uphill, by a mean 1.6 to 1.9 eV a molecule (47% to 57% of the mean size). Their spread doesn't show this error, and how it's shared among the steps is unknown.", "A random 75 early fragments were searched again, about three times as hard and from another seed. In rev-vdW-DF2 that found a state over 0.1 eV lower (3% of a mean formation energy) in 6 of them, by at most 0.8 eV. The larger ones among them had had about 50 to 65 starts on PET-MAD, where later ones have 112."], "formation_energy_eV": {"reaction": "Sc(solid) + 4 CH4(g) + 2 NH3(g) → Sc(N(CH3)2)2* + 5 H2(g)", "rev-vdW-DF2": 1.01, "r²SCAN+rVV10": 1.3, "optB88-vdW": 0.73, "RPBE": 3.16, "range": "2.43 eV, 157% of their mean size (0.57 eV without RPBE)", "signs": "agree"}, "in_rev-vdW-DF2": {"bonded": "Sc to 4 Sc and 1 Si; N to 1 Sc (×2)", "bonds_to_the_slab_Å": {"Sc1–Si(s)": [2.6], "Sc1–Sc(s)": [3.17, 3.17, 3.58, 3.58], "N6–Sc(s)": [2.26], "N15–Sc(s)": [2.26]}, "own_bonds_Å": {"Sc1–N6": 2.15, "C2–N6": 1.47, "Sc1–C7": 2.61, "N6–C7": 1.46, "Sc1–N15": 2.15, "C11–N15": 1.47, "Sc1–C16": 2.62, "N15–C16": 1.46}, "bader_charge_e": -0.28, "bader_charges_e": {"Sc1": 1.28, "C2": 0.32, "N6": -1.21, "C7": 0.27, "C11": 0.32, "N15": -1.21, "C16": 0.27}, "work_function_eV": {"clean": 2.93, "with_it": 2.59}, "d_band_centre_of_the_bonded_atoms_when_clean_eV": 1.38, "moment_of_the_cell_μB": 0.7, "largest_move_of_a_slab_atom_Å": 0.14, "wavenumbers_cm-1": "65 72 74 119 124 142 153 154 184 186 206 209 218 234 243 252 286 355 364 458 462 882 883 1038 1039 1064 1066 1104 1105 1116 1120 1192 1194 1353 1357 1389 1391 1411 1415 1417 1436 1437 1447 1474 1475 2635 2641 2832 2839 2844 2847 2885 2887 2893 2894 2960 2965", "poses_and_their_eV_above_it_on_the_structures_mesh": [["Sc to 4 Sc and 1 Si; N to 1 Sc (×2)", 0.0], ["Sc to 4 Sc and 1 Si; N to 1 Sc (×2)", 0.05]], "structure_Å": "Sc1 0.00 0.00 2.11; C2 0.70 -3.03 3.10; H3 0.26 -4.04 3.20; H4 1.66 -3.13 2.57; H5 0.92 -2.66 4.13; N6 -0.18 -2.12 2.36; C7 -1.45 -1.95 3.07; H8 -1.97 -1.01 2.74; H9 -1.31 -1.90 4.17; H10 -2.20 -2.74 2.85; C11 3.07 -0.47 3.10; H12 4.05 0.05 3.20; H13 2.72 -0.72 4.12; H14 3.25 -1.41 2.56; N15 2.10 0.35 2.36; C16 1.84 1.60 3.07; H17 2.56 2.40 2.86; H18 1.79 1.45 4.17; H19 0.86 2.05 2.74; Si(s) -0.23 0.21 -0.47; Sc(s) -0.06 -2.48 0.14; Sc(s) -0.50 2.88 0.04; Sc(s) -2.91 0.26 0.04; Sc(s) 2.46 0.26 0.14"}, "run_times": ["a search for a fragment's poses with the learned potential PET-MAD (83 atoms): 487 s on 16 vCPUs (Intel Xeon).", "relaxations with a learned potential, and not DFT (83 atoms): 32 s on one shared H100.", "rev-vdW-DF2 relaxation of a slab, 4 runs (64 to 83 atoms): 66 to 659 s each on 16 vCPUs (AMD EPYC, Intel Xeon).", "rev-vdW-DF2 single point on a slab, with a search for lower electronic states, 3 runs (64 to 83 atoms): 26 to 478 s each on 16 vCPUs (AMD EPYC, Intel Xeon).", "r²SCAN+rVV10 single point on a slab, with a search for lower electronic states, 2 runs (64 to 83 atoms): 99 to 577 s each on 16 vCPUs (AMD EPYC).", "optB88-vdW single point on a slab, with a search for lower electronic states, 2 runs (64 to 83 atoms): 34 to 686 s each on 16 vCPUs (AMD EPYC, Intel Xeon).", "RPBE single point on a slab, with a search for lower electronic states, 2 runs (64 to 83 atoms): 48 to 585 s each on 16 vCPUs (Intel Xeon).", "rev-vdW-DF2 force constants of an adsorbate by finite differences in the DFT code, 4 runs (83 atoms): 458 to 1,761 s each on 16 vCPUs (AMD EPYC, Intel Xeon)."]}